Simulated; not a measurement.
{"formula": "Cu2ZnSi", "space_group": "R3m", "property": "plasma frequency and Fermi velocity", "method": {"name": "r²SCAN", "program": "The DFT code and BoltzTraP2 26.3.1", "known_error": "In our tests on 28 metals, its plasma frequencies missed the measured ones by 13% in the median and were mostly too high, most of all in the magnets Fe and FeSn, at 1.7 and 2.6 times the measured."}, "notes": ["BoltzTraP2 interpolated the bands from 3000 irreducible k-points. The sums over the Fermi surface are at 300 K, without spin–orbit coupling. The plasma frequency is Drude's, unscreened. All electrons are taken to have one mean free path λ, which isn't calculated. Correlations that make electrons heavier are left out."], "structure": {"cell": {"a": 2.678, "c": 24.057}, "sites": [["Cu", "3a", 0, 0, 0], ["Cu", "3a", 0, 0, 0.1727], ["Zn", "3a", 0, 0, 0.4198], ["Si", "3a", 0, 0, 0.5862]], "relaxed_in": "r²SCAN", "starting_structure": "a calculated one from the Alexandria database"}, "values": {"plasma_frequency_eV": 6.64, "rms_fermi_velocity_1e5_m_per_s": 9.6, "resistivity_times_mean_free_path_1e-16_ohm_m2": 11.2, "lowest_plasma_frequency_eV": 5.88, "highest_plasma_frequency_eV": 6.99, "resistivity_times_mean_free_path_along_best_axis_1e-16_ohm_m2": 10.2, "resistivity_times_mean_free_path_along_worst_axis_1e-16_ohm_m2": 14.0}, "ground_state": {"method": "r²SCAN", "program": "dft", "energy_above_hull_meV_per_atom": 118, "magnetic_order": "none"}, "notes_on_the_results": {"notes": ["The plasma frequency is 6.99 eV in the ab plane and 5.88 along c, with a root mean square of 6.64. On their own k-mesh, these sums have 0.23 states per eV and atom at the Fermi level.", "The resistivity times λ is 10.2 × 10⁻¹⁶ Ω m² in the ab plane and 14.0 along c, with a harmonic mean of 11.2."]}, "run_times": {"this_property": ["r²SCAN single point with band energies, 6 runs (4 atoms, 1,024 k-points): from 18 s (bands at 160 k-points) to 33 s (bands at 1,064 k-points) on 4 vCPUs (Intel Xeon), summing to 2.4 min.", "r²SCAN single point with band energies, 2 runs (4 atoms, 1,024 k-points, bands at 1,500 k-points): 5 to 9 s each on 16 vCPUs.", "BoltzTraP2, band interpolation and Boltzmann transport, 4 runs (4 atoms, 2 bands): from 4 s (160 irreducible k-points) to 55 s (3,000 irreducible k-points) on 4 vCPUs (AMD EPYC), summing to 71 s.", "Together these used 18 vCPU-minutes."]}}